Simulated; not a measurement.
{"property": "capture of carriers at a defect's level", "host": "zinc-blende CdTe", "formula": "CdTe", "space_group": "F-43m", "defect": "Sb on a site of Cd", "symbol": "Sb_Cd", "level": "(+2/+1)", "series": ["Capture at the levels of Sb_Cd in zinc-blende CdTe", "Capture at the (+2/+1) level of Sb_Cd in zinc-blende CdTe, alone and with a neighbouring defect", "Capture at the (+2/+1) level of defects on a site of Cd in zinc-blende CdTe", "Capture at the (+2/+1) level of Sb on a cation's site, in several hosts"], "method": "Every value is calculated by DFT, and not measured, in our plane-wave PAW DFT code. Each is under its method's name: the screened hybrid HSE06; DD-r²SCAN, which is r²SCAN with a share of 1/ε∞ = 0.133 of unscreened exact exchange; the middle-range hybrid HISS; or plain r²SCAN, whose gap is too narrow. The cell has 216 sites, on r²SCAN's lattice, with one mean-value k-point and smooth cutoffs centred on 330 eV (HSE06 and HISS) and 540 eV (DD-r²SCAN and r²SCAN). The defect's runs and the band edges take large frozen cores for Cd and Te. Each charge's start came from a search of many sites, shapes and spins in r²SCAN and HSE06. HSE06 relaxed those starts. To find two states that a downhill path joins, one charge's structure is then given the other charge and relaxed. Each method relaxed both states at those spins, and followed each along the line through the minima, with closed shells kept unpolarised. Lower electronic states were searched for at both minima's structures, and not at the other points. The points take a looser SCF tolerance than the default, which moved a test's energy by under 0.2 meV. Where the carrier leaves its orbital on the defect, the difference of the two curves is extended as a straight line. Levels have Kumagai and Oba's correction (Phys. Rev. B 89, 195205), and count from that method's own band edges. The ions beyond the cell are added, as a second vibration that a point charge displaces, to the relaxation energies, Huang–Rhys factors, light, barriers and cross-sections. Cross-sections follow Alkauskas, Yan and Van de Walle (Phys. Rev. B 90, 075202), on each method's anharmonic curves. All take HSE06's electron–phonon coupling with the bands within 26 meV of the edge, uncorrected for the cell's charge, and a point charge's Sommerfeld factor at HSE06's harmonic mean mass. That analysis is by our own code. There is no spin–orbit coupling, dispersion term, vibrational entropy or narrowing of the gap by vibrations.", "lab_check": {"result": "This kind missed most of the marks that were set before it was compared with measurements. Only its levels passed. The figures are HSE06's, mostly for Si, Ge and GaN, and no gate oxide or silicon nitride was checked.", "levels": "Passed in HSE06 and DD-r²SCAN, and missed in the other two. 55 of 57 were found, and missed by 0.13 eV on average (10% of the gap), and by up to 0.67. DD-r²SCAN's missed by 0.13, HISS's by 0.18 and r²SCAN's by 0.28. Differences within a host missed by 0.14 eV, which is 90% of their mean size, though those over 0.2 eV had the right sign in 93% of pairs. The only three in oxides (Ga₂O₃ and ZnO) were all about 0.4 eV too shallow (34 to 71% of their depth). HSE06's gaps of GaN and AlN are 8% too narrow, and the other hybrids' 5 to 16% too wide. Oxides' gaps may be further off.", "relaxation_energies": "Missed. 20 were too large by 0.17 eV on average (53% of the measured mean), as an offset and not a factor, and the other hybrids' were larger still. In GaN about 0.07 eV of that comes from how the measured ones are defined. Changes within a host were good to 28%, and those over 0.1 eV had the right sign in 96% of pairs. Ten phonon energies were 37% too low, largely as they leave out the ions beyond the cell.", "light": "Missed. All 16 energies were too low, by 0.45 eV on average (17%; DD-r²SCAN's missed by 12% and HISS's by 11%) and by up to 1.3 in ZnO, though changes over 0.2 eV within a host all had the right sign. Ten widths in GaN were within 11% on average, but their order was unreliable.", "cross_sections": "Missed badly. 30 of 44 got a value. The 16 that release under three times their relaxation energy were off by a median factor of 10, and by up to 10⁵. The other 14 were off by a median factor of about 6,000, and by up to 10¹⁰ or more, nearly all too low, as were all 7 at attractive centres.", "barriers": "Missed. The cross-sections' own had a value for only 11, which missed by 0.02 eV on average, or as much as their size. Of the 16 classical barriers on the curves, 8 were under 0.1 eV, and the rest were 0.12 to 2.3 eV. So a high barrier or a small cross-section here doesn't show that the real capture is slow."}, "known_error": "A random sample, of 69 levels of 25 defects, was repeated in HSE06 in a cell about twice as large, at one k-point. In gaps over 2 eV the levels moved by 0.3% of the gap on average, the relaxation energies by 1.5% of their mean and the barriers by 5% of theirs. In narrower gaps those were 1.3%, 7% and 27%, the last mostly in a few cases. Cross-sections typically moved under twofold, but at worst by over 10⁵ (in Ge). By the later, fuller set of those repeats, about one in nine distances between the minima, and one in seven Huang–Rhys factors, moved by 10% or more. Searching 26 crossings in all coordinates changed their barriers by about 20% of their mean, and lowered 5 by over 0.1 eV. In a small cell, VASP's HSE06 repeated 172 sums of the two relaxation energies to 0.3% of their mean in the wider gaps, and to 0.5% in the narrower. In one more it ended in another electronic state, and was 55% higher. A barrier that rests on an extended curve is rough. Searching 47 defects again, with three times the random moves, found a state that was over 0.1 eV lower at 5 of their 154 stable charges (3%), all in oxides.", "definitions": "Q is the mass-weighted distance along the straight line from the higher charge's minimum (x = 0) to the lower's (x = 1). A charge's relaxation energy is its energy at the other's structure above its own minimum. Its phonon energy is from the cell's curvature along Q about that minimum, and its Huang–Rhys factor counts the phonons in its relaxation. A barrier on the curves is the least classical energy at which the two states meet, with the carrier at its band's edge. Tunnelling or a crossing off the line can make a real activation energy far lower, and a repulsive centre's field adds to it. Marcus's is (released − λ)²/4λ, for the mean relaxation energy λ, where the two are within twofold. A capture is inverted if it releases more than the final charge's relaxation energy. Light's energies are vertical ones, between the level and that band's edge. They're given where they lie in the gap and both charges keep the carrier on the defect, and don't show that it glows. A width is at half height, for a Gaussian. It takes one vibration along the line for all those in the cell, and so is narrower than they would give wherever soft and stiff ones both take part. A cross-section is for direct capture by many phonons alone, into one final structure, and is the coefficient over √(3kT/m), with the density-of-states mass. It leaves out capture through excited or hydrogen-like states, other vibrations, Auger capture and light, so a real one can be far larger. The carrier is taken to be in its band, though many oxides trap holes by themselves. A host's atom between the sites, with an empty site beside it, has sometimes just swung aside by about 1 Å, with its bonds whole. A small v is a vacancy.", "notes_with_values_in_HSE06_unless_they_name_another_method": ["Some of these results are doubtful; see the notes after them."], "band_gap_eV": {"HSE06": 1.51, "DD-r²SCAN": 1.8, "HISS": 1.85, "r²SCAN": 1.17}, "level_above_valence_band_eV": {"HSE06": 0.07, "DD-r²SCAN": 0.18, "HISS": 0.23, "r²SCAN": -0.15}, "distance_between_the_minima_u½Å": {"HSE06": 3.04, "DD-r²SCAN": 3.11, "HISS": 3.15, "r²SCAN": 2.88}, "longest_move_of_an_atom_Å": {"HSE06": 0.09, "DD-r²SCAN": 0.09, "HISS": 0.1, "r²SCAN": 0.09}, "part_of_each_relaxation_energy_from_ions_beyond_the_cell_eV": 0.04, "states": [{"charge": 2, "net_spin_μB": 1, "structure_in_HSE06": "One Sb lies on a 4-fold site of Cd, with 4 Te at 2.89 Å.", "relaxation_energy_eV": {"HSE06": 0.21, "DD-r²SCAN": 0.21, "HISS": 0.23, "r²SCAN": 0.16}, "phonon_energy_meV": {"HSE06": 12, "DD-r²SCAN": 12, "HISS": 13, "r²SCAN": 12}, "Huang_Rhys_factor": {"HSE06": 15.0, "DD-r²SCAN": 16.0, "HISS": 17.0, "r²SCAN": 12.0}}, {"charge": 1, "net_spin_μB": 0, "structure_in_HSE06": "One Sb lies on a 4-fold site of Cd, with 4 Te at 2.96 to 2.98 Å.", "relaxation_energy_eV": {"HSE06": 0.24, "DD-r²SCAN": 0.24, "HISS": 0.27, "r²SCAN": 0.2}, "phonon_energy_meV": {"HSE06": 13, "DD-r²SCAN": 13, "HISS": 14, "r²SCAN": 13}, "Huang_Rhys_factor": {"HSE06": 17.0, "DD-r²SCAN": 17.0, "HISS": 18.0, "r²SCAN": 15.0}}], "electron_capture": {"reaction": "Sb_Cd(+2) + e⁻ → Sb_Cd(+1)", "centre": "attractive", "energy_released_eV": {"HSE06": 1.44, "DD-r²SCAN": 1.62, "HISS": 1.62, "r²SCAN": 1.33}, "barrier_rests_on_an_extended_curve_in": "HSE06 and r²SCAN", "barrier_on_the_curves_eV": {"HSE06": 1.2, "DD-r²SCAN": 1.54, "HISS": 1.38, "r²SCAN": 1.17}, "Marcus's_barrier_eV": {"HSE06": 1.67, "DD-r²SCAN": 2.11, "HISS": 1.88, "r²SCAN": 1.83}, "emitted_light_eV": {"HSE06": 1.2, "DD-r²SCAN": 1.37, "HISS": 1.35, "r²SCAN": 1.12}, "its_width_at_0_K_eV": {"HSE06": 0.14, "DD-r²SCAN": 0.14, "HISS": 0.15, "r²SCAN": 0.13}, "doubts_on_the_cross_section": "In HSE06 the capture releases over three times its relaxation energy, where one vibration gives far too little, and other routes usually take over. An attractive centre often captures much faster through its hydrogen-like states.", "direct_multiphonon_cross_section_at_300_K_cm²": {"HSE06": "under 1e-24", "DD-r²SCAN": "under 1e-24", "HISS": "under 1e-24", "r²SCAN": "under 1e-24"}, "in_HSE06": {"coupling_eV_per_u½Å": 0.017, "coupling_taken_at": "Sb_Cd(+1)", "Sommerfeld_factor_at_300_K": 9.5}}, "hole_capture": {"reaction": "Sb_Cd(+1) + h⁺ → Sb_Cd(+2)", "centre": "repulsive", "energy_released_eV": {"HSE06": 0.07, "DD-r²SCAN": 0.18, "HISS": 0.23, "r²SCAN": -0.15}, "barrier_on_the_curves_eV": {"HSE06": 0.02, "DD-r²SCAN": 0.0, "HISS": 0.0, "r²SCAN": 0.16}, "Marcus's_barrier_eV": {"HSE06": 0.02, "DD-r²SCAN": 0.0, "HISS": 0.0, "r²SCAN": 0.15}, "absorbed_light_that_frees_the_carrier_eV": {"HSE06": 0.31, "DD-r²SCAN": 0.43, "HISS": 0.5}, "doubts_on_the_cross_section": "The coupling along the line is very weak, as it is where symmetry forbids it, so other vibrations, or a band just past the edge, may carry the capture.", "direct_multiphonon_cross_section_at_300_K_cm²": {"HSE06": 4.5e-20, "DD-r²SCAN": 1.9e-19, "HISS": 2.3e-19}, "its_range_among_the_hybrids_in_decades": 0.7, "in_HSE06": {"coupling_eV_per_u½Å": 0.0002, "coupling_taken_at": "Sb_Cd(+2)", "Sommerfeld_factor_at_300_K": 0.038, "coefficient_at_300_K_cm³_per_s": 5.9e-13, "cross_section_cm²": {"150 K": 1.1e-20, "450 K": 7.2e-20}, "its_activation_energy_near_300_K_eV": 0.04}}, "agreement_between_methods": {"the_level_lies": {"in the gap's lower half": "HSE06, DD-r²SCAN and HISS", "outside the gap": "r²SCAN"}, "the_lower_barrier_on_the_curves_is": {"the hole's": "HSE06, DD-r²SCAN, HISS and r²SCAN"}, "the_electron's_capture_is": {"inverted": "HSE06, DD-r²SCAN, HISS and r²SCAN"}, "the_hole's_capture_is": {"not inverted": "HSE06, DD-r²SCAN, HISS and r²SCAN"}, "range_of_λ_among_the_hybrids_as_percent_of_its_mean": 12}, "atoms_in_HSE06": {"orbital_that_takes_the_carrier": "By Löwdin's projections at x = 0.5 and one k-point, which can make like atoms differ, it has 17% on Te3 (mostly p), 17% on Te4 (mostly p), 17% on Te2 (mostly p), 16% on Te1 (mostly p) and 14% on Sb1 (mostly s), and 5% on the half of the atoms that is furthest from the defect.", "bonds_and_near_distances_that_change_most_Å_from_+2_to_+1": ["Te3–Sb1 2.891 → 2.980", "Te4–Sb1 2.891 → 2.977", "Te2–Sb1 2.891 → 2.975", "Te1–Sb1 2.889 → 2.964", "Cd1–Te3 2.952 → 2.883", "Cd2–Te3 2.952 → 2.883"], "columns": "atom | place at x = 0, in Å from the defect's middle | move to x = 1, in Å | moments at x = 0 and 1, in μB | Bader charges likewise", "nearest_atoms": ["Sb1 | 0.00 0.00 0.00 | 0.01 -0.01 0.01 | 0.05 0.00 | 0.65 0.71", "Te1 | -1.67 1.67 -1.67 | -0.04 0.04 -0.04 | 0.18 0.00 | -0.48 -0.57", "Te2 | 1.67 -1.67 -1.67 | 0.05 -0.04 -0.06 | 0.19 0.00 | -0.48 -0.57", "Te3 | -1.67 -1.67 1.67 | -0.06 -0.05 0.05 | 0.19 0.00 | -0.48 -0.57", "Te4 | 1.67 1.67 1.67 | 0.05 0.06 0.05 | 0.19 0.00 | -0.48 -0.57", "Cd1 | -3.35 0.09 3.35 | 0.01 -0.04 -0.01 | 0.01 0.00 | 0.62 0.62", "Cd2 | -3.35 -3.35 -0.09 | 0.01 0.01 0.04 | 0.01 0.00 | 0.62 0.62"]}, "curves_in_HSE06": {"columns": "x | Q in u½Å | the cell's energy in eV above its own minimum, of Sb_Cd(+2) | of Sb_Cd(+1). Brackets mark a point that the curve leaves out, as one charge's electrons are changing their state there or before it, and a dash one that wasn't obtained.", "points": ["-3.70 | -11.22 | 2.602 | (4.143)", "-2.76 | -8.39 | 1.414 | (2.785)", "-1.85 | -5.61 | 0.612 | 1.610", "-0.91 | -2.78 | 0.145 | 0.724", "0.00 | 0.00 | 0.000 | 0.197", "0.25 | 0.76 | 0.010 | 0.110", "0.50 | 1.52 | 0.042 | 0.049", "0.75 | 2.28 | 0.093 | 0.012", "1.00 | 3.04 | 0.165 | 0.000", "1.85 | 5.60 | (0.523) | 0.140", "2.75 | 8.35 | – | 0.601", "3.67 | 11.15 | – | 1.403", "4.63 | 14.06 | – | 2.605"]}, "host_crystal": {"primitive_cell_Å": ["3.2787 -3.2787 0.0000", "-3.2787 0.0000 -3.2787", "3.2787 3.2787 0.0000"], "supercell_matrix": [[-3, -6, -3], [-3, 0, 3], [-3, 0, -3]], "nearest_image_Å": 19.7, "means_over_directions_in_r²SCAN": {"optical_permittivity": 7.52, "static_permittivity": 10.7, "mean_longitudinal_optical_phonon_meV": 20}, "masses_of_one_band_and_valley_in_HSE06": {"electron": {"density_of_states": 0.097, "harmonic_mean": 0.097}, "hole": {"density_of_states": 0.79, "harmonic_mean": 0.22}}}, "notes_on_the_results": {"notes_with_values_in_HSE06_unless_they_name_another_method": ["In r²SCAN the level lies outside the gap, so one of the two charges would give up its carrier to a band."]}, "run_times": ["HSE06 relaxation and search for lower electronic states in our DFT code, 3 runs (216 atoms): 38 to 45 s each on one H100.", "HSE06 in our DFT code: both charges' relaxations, the points of both curves, and the searches for lower electronic states (216 atoms): 334 s on one H100.", "HSE06 relaxation of the perfect supercell, and band edges in the primitive cell, in our DFT code (216 atoms): 21 s on one H100.", "HSE06 electron–phonon couplings with the band edges in our DFT code (216 atoms): 321 s on one H100.", "DD-r²SCAN in our DFT code: both charges' relaxations, the points of both curves, and the searches for lower electronic states (216 atoms): 927 s on one H100.", "DD-r²SCAN relaxation of the perfect supercell, and band edges in the primitive cell, in our DFT code (216 atoms): 25 s on one H100.", "HISS in our DFT code: both charges' relaxations, the points of both curves, and the searches for lower electronic states (216 atoms): 441 s on one H100.", "HISS relaxation of the perfect supercell, and band edges in the primitive cell, in our DFT code (216 atoms): 27 s on one H100.", "r²SCAN in our DFT code: both charges' relaxations, the points of both curves, and the searches for lower electronic states (216 atoms): 5,563 s on 32 vCPUs (AMD EPYC 9755).", "r²SCAN relaxation of the perfect supercell, and band edges in the primitive cell, in our DFT code (216 atoms): 107 s on 32 vCPUs (Intel Xeon)."]}